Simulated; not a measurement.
{"formula": "Ca3Au", "space_group": "P2_1/m", "property": "optical response and colour of a metal", "method": {"name": "r²SCAN", "program": "dft", "known_error": "In our tests on 21 metals, its reflectance near 633 nm missed the measured one by 4 percentage points in the median, but by 19 to 28 in copper, TiN and AuAl₂, and in an earlier test by 38 in VN."}, "notes": ["The spectrum is that of independent particles, without local fields or spin–orbit coupling. The free electrons' damping isn't calculated, but taken as 0.1 eV. The transitions between bands are smeared by 0.1 eV, and their lifetimes, which would smooth peaks and dips, are left out.", "A reflectance is a flat surface's at normal incidence, and the colour is that of its mirror reflection in daylight. They and ε are means over polarisations. The film is free-standing and has that mean ε, and the sunlight is AM1.5G. The sphere is far smaller than the wavelength, and a value for a range is a mean over photon energy.", "r²SCAN puts the filled d bands of Au too high, so any transitions from them begin too low, in a true metal by some tenths of an eV.", "The lowest plasmon is taken as the first energy at which ε₁ rises through zero with an ε₂ under 2, or under 5 if that zero is sharp. The strongest peak of energy loss can lie far higher."], "structure": {"cell": {"a": 7.807, "b": 4.096, "c": 8.571, "beta": 99.31}, "sites": [["Ca", "2e", 0.0883, 0.25, 0.315], ["Ca", "2e", 0.2921, 0.25, 0.9672], ["Ca", "2e", 0.6139, 0.25, 0.38], ["Au", "2e", 0.6419, 0.25, 0.7631]], "relaxed_in": "r²SCAN", "starting_structure": "a calculated one from the Alexandria database"}, "values": {"unscreened_plasma_energy_of_free_electrons_eV": 3.12, "least_unscreened_plasma_energy_over_polarisations_eV": 2.89, "polarisation_of_plasmon_and_onset": "in the direction in which the crystal conducts best", "lowest_plasmon_eV": 3.86, "interband_onset_eV": null, "width_of_clear_window_above_plasmon_eV": 0.0, "reflectance_percent": {"450 nm": 65, "550 nm": 69, "633 nm": 69, "650 nm": 69}, "permittivity_at_633_nm": {"ε1": -9.6, "ε2": 8.2}, "interband_ε2": {"0.5 eV": 73, "0.75 eV": 39, "1 eV": 28, "1.25 eV": 19, "1.5 eV": 12, "2 eV": 7.6, "3 eV": 2.2, "5 eV": 3.6}, "plasmonic_quality_−ε1/ε2_at_633_nm": 1.2, "colour_CIELAB": {"L*": 87, "a*": 0, "b*": 3, "C*": 3}, "sunlight_absorbed_by_an_opaque_piece_percent": 30, "daylight_through_a_10_nm_film_percent": 51, "width_of_hyperbolic_range_eV": 0.0, "absorption_of_a_small_sphere_in_water_um2_per_um3": {"400 to 700 nm": 61, "700 to 1350 nm": 6.3}, "mean_interband_ε2_from_800_to_2500_nm": 30}, "ground_state": {"method": "r²SCAN", "program": "dft", "energy_above_hull_meV_per_atom": 38, "magnetic_order": "none"}, "notes_on_the_results": {"notes": ["The free electrons' plasma energy is 3.12 eV (3.3 at 16° from a, 3.1 along b and 2.9 at 25° from c). The plasmon is given for light polarised in the direction in which the crystal conducts best. With the transitions between bands, the lowest plasmon lies at 3.86 eV, where that polarisation's ε₁ rises through zero and ε₂, with the free electrons' part, is 1.6.", "Up to 8 eV, the mean ε₂ of the transitions between bands has a local peak of 4.0 at 5.3 eV. For light polarised in the direction in which the crystal conducts best, the ε₂ of the transitions between bands is already over 1 at 0.3 eV, the lowest energy that is looked at, so no onset is given. It is over 1 at the plasmon, so no clear window, in which it would stay under 1, opens there.", "At 633 nm, depending on the polarisation, the reflectance runs from 66 to 72%, a contrast of 6 points.", "Between 0.5 and 5 eV, a small sphere of it in water absorbs with its most prominent peak at 3.11 eV, where its cross-section for each volume is 145 μm² per μm³ and ε is −3.2 + 2.0i for the polarisation that absorbs most. The sphere's plasmon needs ε₁ near −3.5 and a small ε₂.", "From 5.42 eV to 6.04 eV, ε₁ is negative for one polarisation and positive for another, and that is the widest of several such stretches. But to count as hyperbolic it has to be larger in size than ε₂ in both, and no such range is 0.05 eV wide. Within that stretch it comes nearest at 5.64 eV, where ε is −0.65 + 3.7i nearly perpendicular to the bc plane and 0.58 + 3.5i at 10° from c.", "The remaining notes are on the crystal's structure and ground state.", "Another structure of this formula, a measured one (COD 1510066) in space group Pnma, lies 36 meV per atom below the crystal."]}, "run_times": {"this_property": ["r²SCAN single point with independent-particle optics (8 atoms, 210 k-points, 105-point k-mesh for the optics, 153 bands, k·p interpolation between the k-points): 99 s on 4 vCPUs (Intel Xeon)."]}}